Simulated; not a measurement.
{"formula": "MgIrBr6", "space_group": "C2/m", "property": "refractive index and optical absorption", "method": {"name": "r²SCAN+rVV10 by independent particles, moved to HSE06's gap, without excitons, local fields, phonons or spin–orbit coupling", "program": "dft", "known_error": "Our tests don't cover a spectrum that fails its checks."}, "notes": ["The remaining notes are on the crystal's structure and ground state.", "The ground state's two gaps alone don't show whether spin–orbit coupling has inverted the bands.", "Without a U, the gap in r²SCAN+rVV10 of a compound with moments on an open d shell can be several times too narrow.", "The magnetic orders were compared without spin–orbit coupling, which is strong on Ir, and can change which is lowest.", "r²SCAN+rVV10 can choose the wrong magnetic order, or give one to a crystal that really has none."], "caution": "Some of these results are doubtful; see the notes after them.", "structure": {"cell": {"a": 6.459, "b": 11.008, "c": 6.378, "beta": 90.02}, "sites": [["Mg", "2a", 0, 0, 0], ["Ir", "2c", 0, 0, 0.5], ["Br", "4i", 0.3107, 0, 0.2756], ["Br", "8j", 0.1565, 0.1575, 0.7331]], "relaxed_in": "r²SCAN+rVV10", "starting_structure": "a calculated one from the Alexandria database"}, "values": {"refractive_index_at_589_nm": null, "onset_of_direct_absorption_at_1_per_μm_eV": null}, "ground_state": {"method": "r²SCAN+rVV10", "program": "dft", "energy_above_hull_meV_per_atom": 70, "magnetic_order": "antiferromagnetic", "kind_of_order_is_decided_in_this_method": false}, "notes_on_the_results": {"notes": ["The unshifted direct gap is under 0.15 eV. The dipoles grow as one over that gap, and a shift doesn't shrink them, so the absorption near the edge can be far too high. So none of the figures in these notes is given as a value.", "Optical spectrum by independent particles, in the DFT code with r²SCAN+rVV10, without excitons, local fields, phonons or spin–orbit coupling. Every transition is moved up by 0.91 eV, which makes the least direct gap 1.05 eV, as in HSE06. The band gap in HSE06 is 0.93 eV, and without phonons nothing is absorbed between the two.", "The transition across r²SCAN+rVV10's least direct gap is weak: its Kane energy 2|p|²/m is 0.06 eV, as a mean over polarisations. No transition at that point up to 3.0 eV higher has a mean Kane energy of 1 eV. But absorption is strong just above that gap, from transitions at other k-points, so this one doesn't describe the edge, which is given no Kane energy.", "Averaged over polarisations, absorption reaches 1 per μm (10⁴ cm⁻¹) at 1.05 eV, which is 0.12 eV above the band gap of 0.93 eV, and 10 per μm at 1.07 eV. At 589 nm (2.10 eV) it is 16 per μm.", "The polarisations' onsets lie close together: their spread, from where one reaches 1 per μm to where all do, is 0.04 eV.", "Up to 8 eV, the mean ε₂, smoothed by 0.1 eV, has peaks of 14 at 1.2 eV, 3.6 at 4.4 eV, 3.4 at 5.3 eV and 4.8 at 6.3 eV.", "With the ions held, the mean permittivity is 7.86 in the static limit, for a long-wave index of 2.80 and a birefringence of 0.520. At 589 nm the mean refractive index is 1.87 (1.23 at 9° from a, 1.66 along b and 2.62 nearly perpendicular to the ab plane), with a birefringence of 1.396. That photon's energy lies above the direct gap, so the index there is the real part of a complex one, and can change fast with the wavelength. The mean index doesn't rise from 656 nm to 486, where it is 2.20 and 1.63, so it has no Abbe number.", "Sunlight (AM1.5G) offers 51.8 mA/cm² above the band gap of 0.93 eV, of which a film 500 nm thick on a mirror, with no reflection at its front, absorbs 45.4 by direct transitions. With only the radiative loss of a perfect absorber with that gap, the film's efficiency would be 26.7%.", "The shift exceeds the gap that it corrects, so the strength of the absorption near the edge is uncertain. In a magnet one shift for all transitions is crude, and those within an ion's own shell, which colour many such crystals, are missing. Local fields would lower the index and the absorption most for light polarised perpendicular to its chains. If p, d or f levels of Ir form a band edge, spin–orbit coupling mixes them, which can brighten a weak or forbidden transition, though not one that parity forbids.", "The remaining notes are on the crystal's structure and ground state.", "The crystal's relaxation moved far from the starting structure.", "The magnetic order is undecided, since the lowest states are too close to rank with confidence."]}, "run_times": {"this_property": ["HSE06 single point with band energies (16 atoms, 24 k-points, bands at 4 k-points, spin-polarised): 55 s on 16 vCPUs (Intel Xeon).", "HSE06 single point with band energies (16 atoms, 24 k-points, bands at 4 k-points, spin-polarised): 44 s on 32 vCPUs (Intel Xeon).", "PBEsol+U single point, 4 runs (16 atoms, 9 k-points, spin-polarised): 10 to 15 s each on 4 vCPUs (Intel Xeon), summing to 47 s.", "PBEsol+U search for the lowest filling of the orbitals (16 atoms, 9 k-points, spin-polarised, light settings): 2.2 min on 4 vCPUs (Intel Xeon).", "r²SCAN+rVV10 single point with independent-particle optics (16 atoms, 192 k-points, 48-point k-mesh for the optics, 160 bands, k·p interpolation between the k-points, spin-polarised): 2.0 min on 16 vCPUs (Intel Xeon).", "r²SCAN+rVV10 single point with independent-particle optics (16 atoms, 192 k-points, 1 k-point for the optics, 31 empty bands, spin-polarised): 65 s on 16 vCPUs (Intel Xeon).", "Together these used 1.7 vCPU-hours."]}}